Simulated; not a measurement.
{"formula": "SiSeS", "space_group": "P2_1/c", "property": "large polarons", "method": {"name": "r²SCAN+rVV10, by Fröhlich's model and Feynman's solution of it, from the band masses, the Born charges and the vibrations at Γ, with the response to a field in r²SCAN", "program": "dft", "known_error": "In our tests on six simple semiconductors and halides, the electrons' coupling lay within 20% of the value that follows from measurements in five (listed by Devreese, arXiv:cond-mat/0004497) and was half of it in CuCl (whose measured phonon we took from memory), and holes, edges of d or f bands and compounds of Pb, Bi or Po weren't tested."}, "notes": ["Spin–orbit coupling is left out. Where an edge is made of the levels of Se, other than s levels, it can change that carrier's mass severalfold, and the other values change with the mass.", "Masses are in electron masses, at the polar phonons' energy from each band edge, and α is the Fröhlich coupling. The model leaves out short-range forces, which can trap a carrier whatever its α.", "Here k is in the reciprocal vectors of the cell that is given.", "The remaining notes are on the crystal's structure and ground state.", "The gap in r²SCAN+rVV10 is typically 20 to 30% too narrow, by our tests."], "caution": "Some of these results are doubtful; see the notes after them.", "structure": {"cell": {"a": 6.657, "b": 7.685, "c": 6.173, "beta": 108.12}, "sites": [["Si", "4e", 0.1267, 0.1316, 0.1242], ["Se", "4e", 0.2684, 0.129, 0.5122], ["S", "4e", 0.2099, 0.6148, 0.5143]], "relaxed_in": "r²SCAN+rVV10", "starting_structure": "a calculated one, made by putting other elements into a structure from the Materials Project or the Crystallography Open Database and relaxing it with the learned potential PET-OMat"}, "values": {"electron_frohlich_coupling": null, "electron_polaron_binding_meV": null, "electron_polaron_mass_m_e": null, "hole_frohlich_coupling": null, "hole_polaron_binding_meV": null, "hole_polaron_mass_m_e": null, "mean_longitudinal_polar_phonon_meV": 53}, "ground_state": {"method": "r²SCAN+rVV10", "program": "dft", "energy_above_hull_meV_per_atom": 5, "magnetic_order": "none"}, "notes_on_the_results": {"notes": ["ε∞ is 4.75 and ε₀ is 6.05, and 1/ε∞ − 1/ε₀, as a mean over directions, is 0.0435. The longitudinal polar modes that screen most lie between 48 and 71 meV.", "Electrons, at Γ: the conductivity mass is 0.64, and α uses ⟨√m⟩² = 0.72. Summed over the polar modes, α is 0.61, and with a mean phonon of 53 meV the length √(ħ/2mω) is 10.0 Å. The polaron is bound by 32.6 meV, and its mass is 0.72. With the band's anisotropy, the coupling is taken to add to the polaron's mass as α = 0.68 would in a round band. By direction and band, the masses run from about 0.34 to 1.5 or more, so one mass stands for them only roughly. None of these numbers for the electrons counts as a value, since in r²SCAN+rVV10 another valley at a point near k = (0.4, 0, −0.51), or a flat stretch of the band, lies within 0.05 eV of their edge, and the model leaves that out.", "Holes, at a point near k = (0.16, 0.35, −0.26): the conductivity mass is 1.0, and α uses ⟨√m⟩² = 3.3. Summed over the polar modes, α is 1.32, and with a mean phonon of 53 meV the length √(ħ/2mω) is 4.7 Å. That is only a few atomic spacings, so the model's values are rough. The polaron is bound by 70.9 meV, and its mass is 1.2. With the band's anisotropy, the coupling is taken to add to the polaron's mass as α = 1.19 would in a round band. By direction and band, the masses run from about 1.4 to 19 or more, so one mass stands for them only roughly. None of these numbers for the holes counts as a value, since in some directions their band turns back short of the energy at which its mass is fitted, which can make the conductivity mass several times too light, and since in r²SCAN+rVV10 another valley at Γ, or a flat stretch of the band, lies within 0.05 eV of their edge, and the model leaves that out."]}, "run_times": {"this_property": ["r²SCAN+rVV10 finite-difference Γ-point phonons with their ground state (12 atoms, 36 k-points): 5 s on one H100 GPU.", "r²SCAN DFPT permittivity and Born charges with their ground state (12 atoms, 36 k-points, further k-points of its own for the field's response): 16 s on 16 vCPUs (AMD EPYC).", "r²SCAN+rVV10 single point with band energies, 2 runs (12 atoms, 36 k-points): 6 s (bands at 105 k-points) and 10 s (bands at 393 k-points) on 16 vCPUs (AMD EPYC).", "r²SCAN+rVV10 single point with band energies, 5 runs (12 atoms, 36 k-points): from 9 s (bands at 1 k-point) to 17 s (bands at 8 k-points) on 4 vCPUs (Intel Xeon), summing to 61 s.", "Together these used 13 vCPU-minutes and 5 s of an H100."]}}